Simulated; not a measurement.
{"formula": "ZrTi2Ni4As4", "space_group": "Pm", "property": "Bader charges", "method": {"name": "r²SCAN, with Bader's analysis of the density", "program": "our DFT code", "known_error": "In our tests on over 100 crystals, our DFT code's and VASP's mean charges of an element differed by 0.01 e in the median, and by about 0.3 e at most, in perchlorates, where our DFT code's match a calculation with all the electrons."}, "notes": ["Sites are numbered by element in the order of the structure's list, and are given only where an element's atoms differ by 0.05 e or more.", "A Bader charge is not an oxidation state: in a salt it's usually smaller, and in an alloy it also counts how the atoms share the space.", "Our own script averages the atoms' charges, and gives any maximum of the density on a bond between two like atoms of a non-metal or metalloid to those atoms.", "Electrons between the atoms, as in an electride, count as an atom's unless the density has a maximum there."], "values": {"mean_charges_e": {"Zr": 1.57, "Ti": 1.44, "Ni": -0.19, "As": -0.92}, "charges_of_unlike_sites_e": {"Ni1": -0.18, "Ni2": -0.1, "Ni3": -0.23, "Ni4": -0.23, "As1": -0.84, "As2": -0.73, "As3": -0.95, "As4": -1.18}, "mean_basin_volumes_Å3": {"Zr": 13.2, "Ti": 10.3, "Ni": 12.7, "As": 20.1}}, "structure": {"cell": {"a": 6.268, "b": 3.711, "c": 7.095, "beta": 90.29}, "sites": [["Zr", "1a", 0, 0, 0], ["Ti", "1a", 0.4951, 0, 0.1359], ["Ti", "1b", 0.9387, 0.5, 0.6247], ["Ni", "1a", 0.0884, 0, 0.3772], ["Ni", "1a", 0.605, 0, 0.7525], ["Ni", "1b", 0.3193, 0.5, 0.8737], ["Ni", "1b", 0.835, 0.5, 0.2586], ["As", "1a", 0.235, 0, 0.6778], ["As", "1a", 0.7037, 0, 0.4374], ["As", "1b", 0.2273, 0.5, 0.215], ["As", "1b", 0.6951, 0.5, 0.9367]], "relaxed_in": "r²SCAN", "starting_structure": "a calculated one from the Open Quantum Materials Database"}, "ground_state": {"method": "r²SCAN", "program": "our DFT code", "energy_above_hull_meV_per_atom": 25, "magnetic_order": "none"}, "run_times": {"this_property": ["Our DFT code, r²SCAN single point with Bader charges (11 atoms, 512 k-points): 34 s on 16 vCPUs (AMD EPYC)."]}}